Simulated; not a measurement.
{"formula": "Ba3Sb2F", "space_group": "Cmcm", "property": "Bader charges", "method": {"name": "r²SCAN+rVV10, with Bader's analysis of the density", "program": "our DFT code", "known_error": "In our tests on over 100 crystals, our DFT code's and VASP's mean charges of an element differed by 0.01 e in the median, and by about 0.3 e at most, in perchlorates, where our DFT code's match a calculation with all the electrons."}, "notes": ["Sites are numbered by element in the order of the structure's list, and are given only where an element's atoms differ by 0.05 e or more.", "A Bader charge is not an oxidation state: in a salt it's usually smaller, and in an alloy it also counts how the atoms share the space.", "Our own script averages the atoms' charges, and gives any maximum of the density on a bond between two like atoms of a non-metal or metalloid to those atoms.", "Electrons between the atoms, as in an electride, count as an atom's unless the density has a maximum there.", "The values leave out spin–orbit coupling."], "structure": {"cell": {"a": 4.586, "b": 24.308, "c": 7.396}, "sites": [["Ba", "4c", 0, 0.2143, 0.25], ["Ba", "8f", 0, 0.4137, 0.0159], ["Sb", "4c", 0, 0.0082, 0.25], ["Sb", "4c", 0, 0.8237, 0.25], ["F", "4c", 0, 0.6555, 0.25]], "relaxed_in": "r²SCAN+rVV10", "starting_structure": "a calculated one from the Alexandria database"}, "values": {"mean_charges_e": {"Ba": 1.34, "Sb": -1.57, "F": -0.88}, "charges_of_unlike_sites_e": {"Ba1": 1.42, "Ba2": 1.3, "Sb1": -1.38, "Sb2": -1.76}, "mean_basin_volumes_Å3": {"Ba": 28.8, "Sb": 51.7, "F": 16.2}}, "ground_state": {"method": "r²SCAN+rVV10", "program": "our DFT code", "energy_above_hull_meV_per_atom": 65, "magnetic_order": "none"}, "run_times": {"this_property": ["Our DFT code, r²SCAN+rVV10 single point with Bader charges (12 atoms, 288 k-points): 17 s on 16 vCPUs (AMD EPYC)."]}}